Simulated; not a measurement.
{"material": "Li(110) on V-ended VB₂(0001) (aluminium diboride structure)", "family": "metal films on borides", "design": {"metal": "Li(110)", "substrate": "VB2(0001):V"}, "interface": "Li(110) on V-ended VB₂(0001) (aluminium diboride structure)", "metal_structure": "bcc", "model": "A clean film on a clean face, at 0 K. It is strained to a common cell with at least six of its atoms to a layer, and never to a smaller one or a multiple of that, even where the two lattices match, so it usually meets the face at many different sites. The work of adhesion is the work to part them, or twice the metal's surface energy if that is less. The contact angle follows from it by the Young–Dupré equation.", "method": "r²SCAN+rVV10 with PAW at 450 eV, in the DFT code. The learned potential PET-MAD searched for the face's reconstruction and the film's placing, and DFT relaxed the lowest that it found, with the ceramic's lower half held and the film's outer layers rigid. There is no dipole correction. Each material's crystal and surface energy, and an insulator's band edges, were calculated once beforehand, and aren't among this design's timed runs.", "check_against_measurements": {"summary": "The work of adhesion was compared with published wetting, mostly read at second hand (Samsonov 1973, Passerone 2006 and 2007, and others). Nearly all is of liquid drops, whose works were divided by 0.78, the median ratio of the liquids' measured tensions to the calculated surface energies. On 18 pairs, changes were 1.21 J/m² off, against 1.36 for predicting none. All 18 were calculated to wet fully, though 13 were measured at over 90°, perhaps on oxidised faces. Each value is then twice the metal's surface energy, whatever the substrate. With one disputed pair, Cu on TiB₂, the method is no better than predicting no change. The height is unchecked. Those pairs are all on TiB₂, ZrB₂ and HfB₂, so the other borides are unchecked, as are films of Sb, Bi and compounds.", "properties": {"work of adhesion": {"bar": "missed, with an error in a change of 1.21 J/m² where at most 0.45 was allowed, and 55% of signs right where 80% were needed", "least_change_taken_as_resolved": "1.3 J/m²"}}}, "work_of_adhesion_J_per_m2": 1.1, "work_to_part_J_per_m2": 2.13, "work_to_part_before_sides_relax_J_per_m2": 2.22, "work_to_part_by_PET_MAD_J_per_m2": 2.13, "given_back_as_sides_relax_J_per_m2": {"film": 0.08, "ceramic": 0.01}, "contact_angle_degrees": 0, "metal_surface_energy_J_per_m2": 0.55, "ceramic_surface_energy_mean_of_both_faces_J_per_m2": 3.79, "first_layer_above_highest_ceramic_atom_angstrom": 2.41, "first_layer_to_nearest_ceramic_atom": {"Li–B": {"least_angstrom": 3.73, "mean_angstrom": 3.84, "film_atoms": 9, "film_atoms_near_the_least": 9, "near_means_within_angstrom": 0.35}, "Li–V": {"least_angstrom": 2.69, "mean_angstrom": 2.76, "film_atoms": 9, "film_atoms_near_the_least": 9, "near_means_within_angstrom": 0.35}}, "in_the_top_angstrom_of_a_cell_of_the_bare_face": "1 V", "area_angstrom2": 77.1, "film_principal_strains": [0.0518, -0.0458], "angle_as_laid_between_film_shortest_in_plane_bond_and_face_shortest_repeat_degrees": 23.4, "k_mesh": [4, 2, 1], "structure_relaxed_by_PET_MAD": {"cell_angstrom": [[-5.967, 0.0, 0.0], [-1.492, -12.919, 0.0], [0.0, 0.0, 28.33]], "elements": ["B", "B", "B", "B", "B", "B", "B", "B", "B", "B", "B", "B", "B", "B", "B", "B", "B", "B", "B", "B", "V", "V", "V", "V", "V", "V", "V", "V", "V", "V", "B", "B", "B", "B", "B", "B", "B", "B", "B", "B", "B", "B", "B", "B", "B", "B", "B", "B", "B", "B", "V", "V", "V", "V", "V", "V", "V", "V", "V", "V", "B", "B", "B", "B", "B", "B", "B", "B", "B", "B", "B", "B", "B", "B", "B", "B", "B", "B", "B", "B", "V", "V", "V", "V", "V", "V", "V", "V", "V", "V", "Li", "Li", "Li", "Li", "Li", "Li", "Li", "Li", "Li", "Li", "Li", "Li", "Li", "Li", "Li", "Li", "Li", "Li", "Li", "Li", "Li", "Li", "Li", "Li", "Li", "Li", "Li", "Li", "Li", "Li", "Li", "Li", "Li", "Li", "Li", "Li"], "positions_angstrom": [[-5.967, -8.612, 5.5], [-2.983, -8.612, 5.5], [-4.475, -6.028, 5.5], [-5.967, -3.444, 5.5], [-1.492, -6.028, 5.5], [-2.983, -3.444, 5.5], [-4.475, -0.861, 5.5], [-1.492, -0.861, 5.5], [-4.475, -11.196, 5.5], [-1.492, -11.196, 5.5], [-4.475, -9.473, 5.5], [-1.492, -9.473, 5.5], [-2.983, -6.889, 5.5], [-4.475, -4.306, 5.5], [-5.967, -6.889, 5.5], [-1.492, -4.306, 5.5], [-2.983, -1.722, 5.5], [-5.967, -1.722, 5.5], [-2.983, -12.057, 5.5], [-5.967, -12.057, 5.5], [-5.967, -10.335, 7.028], [-2.984, -10.335, 7.028], [-4.475, -7.751, 7.028], [-5.967, -5.167, 7.028], [-1.492, -7.751, 7.028], [-2.984, -5.167, 7.028], [-4.475, -2.584, 7.028], [-1.492, -2.584, 7.028], [-4.475, -12.918, 7.028], [-1.492, -12.918, 7.028], [-5.967, -8.612, 8.507], [-2.983, -8.612, 8.507], [-4.475, -6.029, 8.507], [-5.967, -3.445, 8.507], [-1.492, -6.029, 8.507], [-2.983, -3.445, 8.507], [-4.475, -0.861, 8.507], [-1.492, -0.861, 8.507], [-4.475, -11.196, 8.507], [-1.492, -11.196, 8.507], [-4.475, -9.474, 8.507], [-1.492, -9.474, 8.507], [-2.983, -6.89, 8.507], [-4.475, -4.306, 8.507], [-5.967, -6.89, 8.507], [-1.492, -4.306, 8.507], [-2.983, -1.722, 8.507], [-5.967, -1.722, 8.507], [-2.983, -12.057, 8.507], [-5.967, -12.057, 8.507], [-5.968, -10.335, 10.01], [-2.987, -10.333, 10.007], [-4.474, -7.751, 10.011], [-5.962, -5.169, 10.008], [-1.49, -7.75, 10.01], [-2.981, -5.165, 10.009], [-4.476, -2.582, 10.006], [-1.492, -2.584, 10.004], [-2.982, 0.0, 10.007], [0.002, 0.001, 10.004], [-5.966, -8.615, 11.561], [-2.986, -8.611, 11.545], [-4.465, -6.029, 11.554], [-5.964, -3.446, 11.539], [-1.484, -6.029, 11.546], [-2.985, -3.44, 11.543], [-4.471, -0.859, 11.545], [-1.489, -0.863, 11.535], [-4.482, -11.198, 11.556], [-1.497, -11.196, 11.532], [-4.484, -9.475, 11.558], [-1.497, -9.471, 11.545], [-2.979, -6.885, 11.553], [-4.47, -4.302, 11.552], [-5.958, -6.893, 11.55], [-1.485, -4.305, 11.536], [-2.985, -1.722, 11.548], [-5.968, -1.72, 11.534], [-2.985, -12.055, 11.536], [-5.965, -12.06, 11.546], [-6.018, -10.359, 12.929], [-2.999, -10.334, 12.912], [-4.454, -7.756, 12.942], [-5.946, -5.18, 12.913], [-1.488, -7.743, 12.921], [-2.954, -5.137, 12.921], [-4.513, -2.561, 12.923], [-1.49, -2.596, 12.907], [-2.938, -0.012, 12.923], [0.004, 0.006, 12.906], [-8.354, -8.795, 15.302], [-6.061, -6.927, 15.28], [-9.251, -6.171, 15.349], [-8.429, -11.564, 15.336], [-5.115, -9.61, 15.328], [-8.19, -14.268, 15.297], [-11.545, -12.71, 15.343], [-7.811, -16.973, 15.334], [-10.755, -15.926, 15.315], [-10.244, -7.886, 17.886], [-7.465, -6.439, 17.896], [-4.688, -4.969, 17.89], [-9.954, -10.79, 17.929], [-7.097, -9.298, 17.894], [-9.677, -13.668, 17.871], [-6.891, -12.139, 17.981], [-9.32, -16.521, 17.956], [-6.558, -14.994, 17.854], [-8.727, -8.604, 20.373], [-5.91, -7.169, 20.373], [-9.059, -5.733, 20.373], [-8.396, -11.475, 20.373], [-5.578, -10.039, 20.373], [-8.064, -14.346, 20.373], [-11.213, -12.91, 20.373], [-7.733, -17.216, 20.373], [-10.882, -15.781, 20.373], [-10.302, -7.886, 22.83], [-7.484, -6.451, 22.83], [-4.666, -5.015, 22.83], [-9.97, -10.757, 22.83], [-7.153, -9.322, 22.83], [-9.639, -13.628, 22.83], [-6.821, -12.192, 22.83], [-9.307, -16.499, 22.83], [-6.49, -15.063, 22.83]]}, "structure_relaxed_by_DFT": {"cell_angstrom": [[-5.967, 0.0, 0.0], [-1.492, -12.919, 0.0], [0.0, 0.0, 28.33]], "elements": ["B", "B", "B", "B", "B", "B", "B", "B", "B", "B", "B", "B", "B", "B", "B", "B", "B", "B", "B", "B", "V", "V", "V", "V", "V", "V", "V", "V", "V", "V", "B", "B", "B", "B", "B", "B", "B", "B", "B", "B", "B", "B", "B", "B", "B", "B", "B", "B", "B", "B", "V", "V", "V", "V", "V", "V", "V", "V", "V", "V", "B", "B", "B", "B", "B", "B", "B", "B", "B", "B", "B", "B", "B", "B", "B", "B", "B", "B", "B", "B", "V", "V", "V", "V", "V", "V", "V", "V", "V", "V", "Li", "Li", "Li", "Li", "Li", "Li", "Li", "Li", "Li", "Li", "Li", "Li", "Li", "Li", "Li", "Li", "Li", "Li", "Li", "Li", "Li", "Li", "Li", "Li", "Li", "Li", "Li", "Li", "Li", "Li", "Li", "Li", "Li", "Li", "Li", "Li"], "positions_angstrom": [[-5.967, -8.612, 5.5], [-2.983, -8.612, 5.5], [-4.475, -6.028, 5.5], [-5.967, -3.444, 5.5], [-1.492, -6.028, 5.5], [-2.983, -3.444, 5.5], [-4.475, -0.861, 5.5], [-1.492, -0.861, 5.5], [-4.475, -11.196, 5.5], [-1.492, -11.196, 5.5], [-4.475, -9.473, 5.5], [-1.492, -9.473, 5.5], [-2.983, -6.889, 5.5], [-4.475, -4.306, 5.5], [-5.967, -6.889, 5.5], [-1.492, -4.306, 5.5], [-2.983, -1.722, 5.5], [-5.967, -1.722, 5.5], [-2.983, -12.057, 5.5], [-5.967, -12.057, 5.5], [-5.967, -10.335, 7.028], [-2.984, -10.335, 7.028], [-4.475, -7.751, 7.028], [-5.967, -5.167, 7.028], [-1.492, -7.751, 7.028], [-2.984, -5.167, 7.028], [-4.475, -2.584, 7.028], [-1.492, -2.584, 7.028], [-4.475, -12.918, 7.028], [-1.492, -12.918, 7.028], [-5.967, -8.612, 8.507], [-2.983, -8.612, 8.507], [-4.475, -6.029, 8.507], [-5.967, -3.445, 8.507], [-1.492, -6.029, 8.507], [-2.983, -3.445, 8.507], [-4.475, -0.861, 8.507], [-1.492, -0.861, 8.507], [-4.475, -11.196, 8.507], [-1.492, -11.196, 8.507], [-4.475, -9.474, 8.507], [-1.492, -9.474, 8.507], [-2.983, -6.89, 8.507], [-4.475, -4.306, 8.507], [-5.967, -6.89, 8.507], [-1.492, -4.306, 8.507], [-2.983, -1.722, 8.507], [-5.967, -1.722, 8.507], [-2.983, -12.057, 8.507], [-5.967, -12.057, 8.507], [-5.967, -10.334, 10.011], [-2.987, -10.333, 10.009], [-4.476, -7.752, 10.016], [-5.964, -5.169, 10.009], [-1.491, -7.751, 10.013], [-2.984, -5.168, 10.01], [-4.475, -2.584, 10.008], [-1.493, -2.584, 10.007], [-2.986, 0.0, 10.008], [0.0, 0.0, 10.006], [-5.968, -8.615, 11.566], [-2.988, -8.611, 11.557], [-4.47, -6.03, 11.562], [-5.968, -3.446, 11.548], [-1.489, -6.029, 11.552], [-2.989, -3.441, 11.551], [-4.474, -0.86, 11.55], [-1.492, -0.863, 11.541], [-4.482, -11.197, 11.557], [-1.497, -11.197, 11.543], [-4.484, -9.476, 11.564], [-1.497, -9.472, 11.552], [-2.982, -6.886, 11.56], [-4.474, -4.303, 11.555], [-5.961, -6.893, 11.561], [-1.489, -4.305, 11.544], [-2.987, -1.722, 11.55], [-5.969, -1.722, 11.542], [-2.986, -12.057, 11.542], [-5.966, -12.06, 11.553], [-6.004, -10.352, 12.904], [-2.996, -10.338, 12.889], [-4.461, -7.759, 12.929], [-5.958, -5.172, 12.888], [-1.492, -7.744, 12.9], [-2.968, -5.145, 12.893], [-4.504, -2.568, 12.902], [-1.498, -2.587, 12.888], [-2.953, -0.009, 12.896], [0.001, 0.001, 12.886], [-8.364, -8.809, 15.303], [-6.026, -6.952, 15.291], [-9.197, -6.135, 15.384], [-8.475, -11.596, 15.33], [-5.132, -9.676, 15.368], [-8.141, -14.31, 15.296], [-11.543, -12.767, 15.364], [-7.838, -17.021, 15.361], [-10.763, -15.943, 15.339], [-10.253, -7.886, 17.846], [-7.464, -6.449, 17.893], [-4.679, -4.99, 17.875], [-9.948, -10.78, 17.926], [-7.098, -9.307, 17.879], [-9.66, -13.658, 17.818], [-6.876, -12.148, 17.945], [-9.317, -16.525, 17.946], [-6.538, -15.021, 17.832], [-8.732, -8.602, 20.353], [-5.914, -7.166, 20.353], [-9.064, -5.731, 20.353], [-8.401, -11.473, 20.353], [-5.583, -10.037, 20.353], [-8.069, -14.343, 20.353], [-11.218, -12.908, 20.353], [-7.738, -17.214, 20.353], [-10.887, -15.779, 20.353], [-10.307, -7.884, 22.809], [-7.489, -6.449, 22.809], [-4.671, -5.013, 22.809], [-9.975, -10.755, 22.809], [-7.158, -9.319, 22.809], [-9.644, -13.626, 22.809], [-6.826, -12.19, 22.809], [-9.312, -16.496, 22.809], [-6.494, -15.061, 22.809]]}, "work_of_adhesion_is_capped": "The calculated work to part is larger than the metal's own work of cohesion, so the work of adhesion is the latter. The work to part is the interface's, and a margin of under about 0.1 J/m² doesn't settle which would break first.", "run_times": ["search of a film's placings with PET-MAD (126 atoms): 72 s on 16 vCPUs (AMD EPYC).", "r²SCAN+rVV10 relaxation of a slab, 5 runs (36 to 126 atoms): 37 to 159 s each on 16 vCPUs (AMD EPYC, Intel Xeon)."]}